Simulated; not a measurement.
{"formula": "Bi12TiO20", "space_group": "I23", "property": "relaxed structure and ground state", "method": {"name": "BLYP", "program": "dft", "in_general": "The crystal is relaxed with density functional theory in a plane-wave PAW code, using BLYP, a GGA functional, with spin. DFT starts from a learned potential's guess (PET-MAD or PET-OMat) where that lies near the starting structure, and from the starting structure too where the guess goes far. A few collinear magnetic orders are tried wherever a moment survives, and the relaxation keeps the starting symmetry unless such an order lowers it. All this is at 0 K, for perfectly ordered crystals, without zero-point energy, spin–orbit coupling, a Hubbard U or long-range dispersion forces.", "caveats": ["Spin–orbit coupling, which is left out, may narrow this gap. In our tests on 266 insulators with bismuth, pooled over methods from PBE and r²SCAN to hybrids and G₀W₀, it took 0.45 eV off the gap in the median, and up to 1.7."]}, "structure": {"cell": {"a": 10.569}, "sites": [["Bi", "24f", 0.0178, 0.1799, 0.3173], ["Ti", "2a", 0, 0, 0], ["O", "8c", 0.1931, 0.1931, 0.1931], ["O", "8c", 0.3986, 0.3986, 0.3986], ["O", "24f", 0.011, 0.3686, 0.7389]], "relaxed_in": "BLYP", "starting_structure": "a calculated one from the Materials Project", "before_relaxation": {"space_group": "I23", "cell": {"a": 10.18}, "sites": [["Bi", "24f", 0.0148, 0.1766, 0.3195], ["Ti", "2a", 0, 0, 0], ["O", "8c", 0.1941, 0.1941, 0.1941], ["O", "8c", 0.3961, 0.3961, 0.3961], ["O", "24f", 0.0114, 0.3679, 0.7515]]}}, "values": {"volume_Å3_per_atom": 17.89, "density_g_per_cm3": 8.09, "formation_energy_eV_per_atom": -1.389, "band_gap_eV": 2.56, "least_direct_gap_eV": 2.82, "magnetic_order": "none"}, "notes_on_the_results": {"notes": ["Relaxed Bi₁₂TiO₂₀: space group I23, 33 atoms in the primitive cell, 17.89 Å³ per atom, 8.09 g/cm³", "Neighbours: Bi has 5 O (3 at 2.10 to 2.28 and 2 at 2.66 to 2.74 Å). Ti has 4 O at 1.86 Å [TiO₄ tetrahedron]. O1 has 3 Bi at 2.28 Å. O2 has 1 Ti at 1.86 Å and 3 Bi at 2.74 Å. O3 has 3 Bi (1 at 2.10, 1 at 2.26 and 1 at 2.66 Å, the nearest two 123° apart). The shortest Bi–Bi distance is 3.82 Å and Bi–Ti 3.86 Å.", "Formation energy: −1.389 eV per atom, from rhombohedral Bi (space group R-3m), hcp Ti (space group P6_3/mmc) and O₂ molecules.", "Magnetism: no moments survive from a start with parallel spins.", "Band gap (BLYP): 2.56 eV, indirect, from Γ to H. The least direct gap is 2.82 eV, at a point near k = (0.53, 0, 0). Spin–orbit coupling, which is left out, may narrow this gap. In our tests on 266 insulators with bismuth, pooled over methods from PBE and r²SCAN to hybrids and G₀W₀, it took 0.45 eV off the gap in the median, and up to 1.7. Here k is in the reciprocal axes of the conventional cell."]}, "run_times": {"this_calculation": ["The learned potential PET-MAD, first guess at the structure, which DFT may not use (33 atoms): 13 s on 4 vCPUs (AMD EPYC).", "BLYP single point (33 atoms, 3×3×3 k-mesh, spin-polarised): 56 s on 4 vCPUs (AMD EPYC).", "BLYP relaxation (33 atoms, 3×3×3 k-mesh, 15 steps): 2.9 min on 4 vCPUs (AMD EPYC).", "BLYP relaxation (33 atoms, 4×4×4 k-mesh, 2 steps): 13 s on 16 vCPUs (AMD EPYC).", "BLYP single point with band energies, 2 runs (33 atoms, 3×3×3 k-mesh): 25 s (bands at 25 k-points) and 26 s (bands at 33 k-points) on 16 vCPUs (AMD EPYC).", "Together these used 33 vCPU-minutes."]}}